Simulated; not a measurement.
{"formula": "SrMgGa3", "space_group": "Cmcm", "property": "electric field gradients and quadrupole couplings", "method": {"name": "r²SCAN", "program": "dft", "known_error": "In our tests on 74 crystals, 83 quadrupole couplings of various elements lay typically 10% from the measured ones, and within 25% four times in five, though small ones can be far off."}, "notes": ["The gradients are for atoms at rest. Vzz is the tensor's principal value of largest size. A coupling is the size of eQVzz/h, for the isotope's tabulated quadrupole moment Q (Stone, IAEA, INDC(NDS)-0833, 2021). A site's number counts its element's sites in the structure's order."], "caution": "Some of these results are doubtful; see the notes after them.", "values": {"sites": {"Sr": {"Vzz_1e21_V_per_m2": 0.57, "asymmetry": 0.89, "isotope": "87Sr", "quadrupole_coupling_size_MHz": 4.18, "highest_NQR_line_MHz": 0.649}, "Mg": {"Vzz_1e21_V_per_m2": -1.48, "asymmetry": 0.59, "isotope": "25Mg", "quadrupole_coupling_size_MHz": 7.14, "highest_NQR_line_MHz": 2.02}, "Ga1": {"Vzz_1e21_V_per_m2": -2.7, "asymmetry": 0.43, "Vzz_axis": "along c", "isotope": "69Ga", "quadrupole_coupling_size_MHz": 11.1, "highest_NQR_line_MHz": 5.74}, "Ga2": {"Vzz_1e21_V_per_m2": 3.7, "asymmetry": 0.67, "Vzz_axis": "along a", "isotope": "69Ga", "quadrupole_coupling_size_MHz": 15.3, "highest_NQR_line_MHz": 8.19}, "Ga3": {"Vzz_1e21_V_per_m2": 7.3, "asymmetry": 0.31, "Vzz_axis": "along a", "isotope": "69Ga", "quadrupole_coupling_size_MHz": 30.2, "highest_NQR_line_MHz": 15.3}}}, "structure": {"cell": {"a": 4.496, "b": 24.446, "c": 4.256}, "sites": [["Sr", "4c", 0, 0.0781, 0.25], ["Mg", "4c", 0, 0.7947, 0.25], ["Ga", "4c", 0, 0.3708, 0.25], ["Ga", "4c", 0, 0.4744, 0.25], ["Ga", "4c", 0, 0.6833, 0.25]], "relaxed_in": "r²SCAN", "starting_structure": "a calculated one from the Alexandria database"}, "ground_state": {"method": "r²SCAN", "program": "dft", "energy_above_hull_meV_per_atom": 56, "magnetic_order": "none"}, "notes_on_the_results": {"notes": ["By Löwdin's projections, Ga1's p orbital along the axis of Vzz holds 0.78 electrons, and the two across it 0.87 each on average; Ga2's p orbital along the axis of Vzz holds 0.79 electrons, and the two across it 0.75 each on average; Ga3's p orbital along the axis of Vzz holds 0.87 electrons, and the two across it 0.93 each on average. These counts move charge from anions to cations, so they compare only between sites with like neighbours, and to about 0.03 electron. In our tests an imbalance of under 0.2 electron followed the gradient poorly.", "At Sr and Mg, a coarser mesh of k-points may change the gradient by up to a quarter, or by 0.04 × 10²¹ V/m² where it is small.", "Where the asymmetry is near 1, Vzz's sign and axis say little.", "The remaining notes are on the crystal's structure and ground state.", "The crystal lies 56 meV per atom above another structure of this formula, one built by analogy with a form of SrMgIn₃, in space group I-4m2."]}, "run_times": {"this_property": ["r²SCAN single point with electric field gradients, 2 runs (10 atoms): 9 s (810 k-points) and 37 s (1,760 k-points) on 16 vCPUs.", "r²SCAN single point (10 atoms, 384 k-points): 88 s on 4 vCPUs (Intel Xeon).", "Together these used 18 vCPU-minutes."]}}